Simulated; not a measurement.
{"formula": "Ti3CrGa2C2", "space_group": "P3m1", "property": "altermagnetism and spin splitting", "method": {"name": "r²SCAN", "program": "dft", "known_error": "Its classing of a given order agreed with a second analysis for all 137 antiferromagnets in our tests, so it is as sure as the calculated order and structure."}, "notes": ["The remaining notes are on the crystal's structure and ground state.", "r²SCAN puts the magnetic metals Cr, Fe and Co too low in energy beside many of their compounds, so one that has been made can seem unstable, most of all where that element is among its competing phases.", "r²SCAN can give a metal moments that are too large, or that the real one lacks, and can choose the wrong order."], "caution": "The crystal's structure or ground state is in some doubt; see the notes after the results.", "structure": {"cell": {"a": 3.033, "c": 13.107}, "sites": [["Ti", "1a", 0, 0, 0], ["Ti", "1a", 0, 0, 0.3347], ["Ti", "1b", "1/3", "2/3", 0.5107], ["Cr", "1b", "1/3", "2/3", 0.8339], ["Ga", "1a", 0, 0, 0.6774], ["Ga", "1b", "1/3", "2/3", 0.1674], ["C", "1c", "2/3", "1/3", 0.4222], ["C", "1c", "2/3", "1/3", 0.9119]], "relaxed_in": "r²SCAN", "starting_structure": "a calculated one, made by putting other elements into a structure from the Materials Project or the Crystallography Open Database and relaxing it with the learned potential PET-OMat"}, "values": {"is_altermagnet": false, "largest_spin_moment_within_a_sphere_μB": 1.61}, "ground_state": {"method": "r²SCAN", "program": "dft", "energy_above_hull_meV_per_atom": 65, "magnetic_order": "antiferromagnetic"}, "notes_on_the_results": {"notes": ["In the calculated order, spins are opposed in 2/3 of the Cr–Cr pairs at 3.03 Å. The real crystal's pattern can be another.", "It isn't an altermagnet, since a translation takes one spin's atoms to the other's, which makes the two spins' bands the same at every k-point. None of the orders that were searched is one.", "The remaining notes are on the crystal's structure and ground state.", "A non-collinear magnetic order, of which none was calculated, is likely to be lower.", "In its magnetic order, a distortion shifts atoms by up to 0.01 Å, which is averaged out in the structure that is given."]}}